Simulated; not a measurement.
{"formula": "YVO3", "space_group": "Pnma", "property": "vacancy", "of": {"defect": "O vacancy", "site": ["O", "8d", 0.189, 0.5567, 0.695], "charge": 0}, "method": {"name": "r²SCAN+U (U = 1 eV on V) supercell, relaxed in a fixed cell", "program": "dft"}, "notes": ["It is in a ferromagnetic supercell of 80 atoms that repeats every 10.5 Å.", "With a U, the energy of elemental O has a shift that is fitted to measured formation enthalpies.", "In the compound the chemical potential of O is at most its element's, and wherever it is lower, the vacancy costs less by as much.", "Only the neutral defect was calculated, though in a crystal with a gap a charged one may cost less.", "An element's sites are numbered in the order in which the structure lists them.", "The remaining notes are on the crystal's structure and ground state.", "In our tests on oxides, the gap in r²SCAN with a U missed measured ones by 0.5 eV on average, and was about as often too wide as too narrow.", "r²SCAN+U can choose the wrong magnetic order, or give one to a crystal that really has none."], "structure": {"cell": {"a": 5.683, "b": 7.534, "c": 5.273}, "sites": [["Y", "4c", 0.0711, 0.25, 0.4808], ["V", "4a", 0, 0, 0], ["O", "4c", 0.4559, 0.25, 0.6141], ["O", "8d", 0.189, 0.5567, 0.695]], "relaxed_in": "r²SCAN+U (U = 1 eV on V)", "starting_structure": "a measured one from the Crystallography Open Database"}, "values": {"formation_energy_with_its_atom_put_in_its_element_eV": 6.39, "element_as": "O₂'s fitted energy", "change_of_net_moment_muB": 2.0}, "ground_state": {"method": "r²SCAN+U", "program": "dft", "energy_above_hull_meV_per_atom": 0, "magnetic_order": "ferromagnetic"}, "notes_on_the_results": {"notes": ["Of the sites that DFT relaxed, the cheapest is O2.", "Relaxing moves the nearest atoms: 2 V by 0.03 Å inwards on average; 1 Y by 0.09 Å outwards.", "The crystal's gap in r²SCAN+U is 0.97 eV, and the vacancy leaves 1.0 electrons in it, about 0.5 eV above the valence band. Further filled levels lie up to about 0.2 eV above the valence band.", "Taken as a simple anion's, the vacancy frees two electrons. A U can hold them on single atoms, so relaxations were started with them on chosen atoms, and with none chosen. In the lowest, they go partly to 1 V at 2.0 Å from the empty site. The moment within that atom's sphere is 2.0 μB, against 1.5 in the crystal. Of the three starts, one ended in that state. The start on 1 V at 2.0 Å and 1 V at 3.9 Å ended with them on no single atom with a U, 0.04 eV higher. The start with none chosen ended with them on no single atom with a U, 0.04 eV higher. Other placements may be lower.", "A learned potential (PET-OMat) gave DFT its first guesses, and found no other low minimum by pushing the atoms around this vacancy. Also relaxed: O1, 0.20 eV higher (its largest move is O's 0.09 Å and its highest filled level lies about 0.3 eV above the valence band)."]}, "run_times": {"this_property": ["The learned potential PET-OMat, relaxations of a supercell with a vacancy (79 atoms, 2 defect positions): 36 s on 16 vCPUs (AMD EPYC).", "r²SCAN+U relaxation in a fixed cell, 7 runs (16 k-points, spin-polarised): from 2.4 min to 7.0 min (both of those: 79 atoms, 5 steps) on 16 vCPUs (AMD EPYC), summing to 28 min.", "r²SCAN+U single point (20 atoms, 64 k-points, spin-polarised): 17 s on 4 vCPUs (AMD EPYC).", "r²SCAN+U single point, 2 runs (spin-polarised): 17 s (20 atoms, 192 k-points) and 4.1 min (79 atoms, 48 k-points) on 16 vCPUs (AMD EPYC).", "Together these used 9.0 vCPU-hours.", "Its runs, timed or not, include those on the perfect crystal, but not any shared ones behind its element's energy."]}}